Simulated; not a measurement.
{"formula": "Mn4FeGa", "space_group": "C2/m", "property": "magnetocrystalline anisotropy and orbital moments", "method": {"name": "r²SCAN with spin–orbit coupling, in the projected form, by second variation, summed by tetrahedra, without the spins' canting", "program": "dft", "known_error": "On 20 ferromagnetic metals in our tests, given their measured structures and orders, it had the measured easy direction for 16 and the anisotropy constant within a factor of two for 10, but another order can reverse its sign. r²SCAN has no unique form for spins that can tilt. On 60 random magnets with small cells, in the DFT code but with smearing, older PAW data and coarser k-meshes, the spin–orbit part in its multicollinear form, which we trust less, differed from the projected form's by a median of 21%, and had the other sign for 6."}, "notes": ["The anisotropy is for 0 K, and includes the dipolar energy. We haven't tested the orbital moments against measurements.", "The remaining notes are on the crystal's structure and ground state.", "r²SCAN puts the magnetic metals Cr, Fe and Co too low in energy beside many of their compounds, so one that has been made can seem unstable, most of all where that element is among its competing phases.", "r²SCAN can give a metal moments that are too large, or that the real one lacks, and can choose the wrong order.", "r²SCAN's large moments on Mn made several metals' volumes over 5% too large in our tests."], "caution": "The crystal's structure or ground state is in some doubt; see the notes after the results.", "structure": {"cell": {"a": 9.092, "b": 3.158, "c": 5.88, "beta": 108.75}, "sites": [["Mn", "4i", 0.3341, 0, 0.1586], ["Mn", "4i", 0.3351, 0, 0.6772], ["Fe", "2a", 0, 0, 0], ["Ga", "2c", 0, 0, 0.5]], "relaxed_in": "r²SCAN", "starting_structure": "a calculated one from the Alexandria database"}, "values": {"anisotropy_constant_MJ_per_m3": 0.34, "anisotropy_energy_meV_per_magnetic_atom": 0.034, "easy_axis": "c", "hard_axis": "[201]", "direction_is_clear_of_the_k_point_error": true, "orbital_moments_μB": {"spins along c": {"Mn1": 0.009, "Mn2": 0.009, "Fe": 0.038}, "spins along b": {"Mn1": 0.008, "Mn2": 0.009, "Fe": 0.039}}}, "ground_state": {"method": "r²SCAN", "program": "dft", "energy_above_hull_meV_per_atom": 4, "magnetic_order": "antiferromagnetic"}, "notes_on_the_results": {"notes": ["In the calculated order, spins are opposed in all of the Mn1–Mn1 pairs at 2.54 Å and in none of the Fe–Mn2 pairs at 2.55 Å. An element's sites are numbered as they come in the structure. The real crystal's pattern can be another.", "Spin–orbit coupling is added to the collinear state by second variation. In r²SCAN the spin moments within atomic spheres are Mn1 ±3.37, Mn2 ±3.43, Fe ±2.28, Ga ±0.12 μB. The magnetic atoms are taken to be those of Mn1, Mn2 and Fe.", "The easiest direction is c. Spins along b cost 0.0342 meV per magnetic atom more, and along [201], the hardest, 0.1777. The barrier between the first two is K = 0.342 MJ/m³, to within about 0.016 from the k-points and how they are summed.", "In meV per magnetic atom, the energy along b less that along c is made of +0.0230 from spin–orbit coupling in second variation with smearing, +0.0032 from removing the smearing and +0.0079 from the dipolar fields between the atoms (without a sample's shape). Half the change in each element's spin–orbit energy is Mn +0.0192, Fe +0.0118, Ga −0.0077. That splits what two elements cause together equally between them, and would add up to the first part if second order were exact.", "Orbital moments are means over a site's atoms, projected on orthogonalised (Löwdin) atomic orbitals, in second variation, and positive where parallel to the atom's spin.", "The dipolar part is summed over the spin density of the run without spin–orbit coupling. It leaves out each atom's field on itself, taking an atom to be all the points that lie nearest to it. With touching spheres as the atoms, it would be +0.0084 meV per magnetic atom, in place of +0.0079.", "In its projected form, r²SCAN sees the spin density only along the direction that is being tested, so a tilt of the spins away from that direction has no exchange field. Symmetry lets the spins cant when they lie along some of these directions. The projected form leaves out the energy of that canting, which can exceed the whole anisotropy, and reverse its sign.", "The finest k-mesh has 2,240 points. The directions' energies are summed on it by tetrahedra, which have no smearing but converge more slowly with the k-mesh. The density, the spin and orbital moments and the elements' shares have a Gaussian smearing of 0.1 eV. The PAW data and the cutoff, of 561 eV, are the defaults of the DFT code.", "The remaining notes are on the crystal's structure and ground state.", "The crystal's relaxation moved far from the starting structure."]}, "run_times": {"this_property": ["r²SCAN single point (12 atoms, 280 k-points, spin-polarised): 11 s on 8 vCPUs (Intel Xeon).", "NumPy and SciPy, dipolar sum over the spin density: 2 s on 8 vCPUs (Intel Xeon).", "r²SCAN single point with force-theorem magnetic anisotropy, continued from the converged state (12 atoms, 280 k-points, 2,240-point k-mesh for the non-self-consistent bands, spin-polarised): 4.1 min on 8 vCPUs (Intel Xeon).", "Together these used 35 vCPU-minutes."]}}